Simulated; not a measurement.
{"formula": "Ti5VRu4", "space_group": "P4/mmm", "property": "relaxed structure and formation energy", "method": {"name": "r²SCAN", "program": "dft", "known_error": "On magnetic metals in our tests, it missed measured formation enthalpies by 0.08 eV per atom and volumes by 2% on average. Its competing phases and elements may have used any of our builds. Put on one zero, their energies agreed within 0.13 meV per atom in nine of ten, but about one magnetic run in fifty ended in another state."}, "notes": ["A learned potential took the relaxation's first steps, and DFT finished it. No distortion of lower symmetry was looked for, except any that an order of spins or orbitals brings, so the crystal may be unstable against one.", "The hull is built from a list of measured and predicted phases of these elements, in the same method. Most of those were relaxed by a learned potential and then loosely by DFT, which in a few left the potential's cell as it was.", "In our tests the cohesive energies of 22 transition metals missed by 0.4 eV per atom on average, and a compound carries its elements' errors in proportion.", "The states at the Fermi level are averaged over about 0.1 eV.", "A label such as Ti1 counts that element's sites, in the structure's order.", "The formation energy is relative to ω-Ti (lower in r²SCAN than its usual form), bcc V and hcp Ru.", "Our list of phases has no other structure of this formula, so none was compared.", "r²SCAN can give a metal moments that are too large, or that the real one lacks, and can choose the wrong order."], "values": {"formation_energy_eV_per_atom": -0.688, "energy_above_hull_meV_per_atom": 0, "cohesive_energy_eV_per_atom": 6.02, "band_gap_eV": 0.0, "states_at_fermi_level_per_eV_per_atom": 0.48, "unenhanced_sommerfeld_coefficient_mJ_per_K2_per_mol_of_atoms": 1.14, "density_g_per_cm3": 7.84, "volume_Å3_per_atom": 14.7, "magnetic_order": "antiferromagnetic", "kind_of_order_is_decided_in_this_method": true, "net_moment_μB_per_formula_unit": 0.0, "dimensions_of_bonding": 3, "is_polar": false, "nearest_neighbours_Å": {"Ti–Ru": 2.65, "Ti–V": 2.73}, "neighbours": {"Ti1": "8 Ru at 2.66 Å and 6 Ti (2 at 3.06 and 4 at 3.08 Å)", "Ti2": "8 Ru (4 at 2.66 and 4 at 2.67 Å) and 6 Ti (1 at 3.05, 1 at 3.06 and 4 at 3.08 Å)", "Ti3": "4 Ru at 2.65 Å, 4 V at 2.73 Å and 6 Ti (1 at 3.05, 4 at 3.08 and 1 at 3.30 Å)", "V": "8 Ti at 2.73 Å, 4 V at 3.08 Å and 2 Ru at 3.15 Å", "Ru1": "8 Ti at 2.66 Å and 6 Ru (2 at 3.07 and 4 at 3.08 Å)", "Ru2": "8 Ti (4 at 2.65 and 4 at 2.67 Å), 5 Ru (1 at 3.07 and 4 at 3.08 Å) and 1 V at 3.15 Å"}, "lowest_mixture_of_other_formulas": [{"formula": "TiRu", "space_group": "Pm-3m", "share_of_atoms": 0.5, "formation_energy_eV_per_atom": -0.839, "structure_is_from": "the Materials Project"}, {"formula": "Ti3Ru2", "space_group": "I4/mmm", "share_of_atoms": 0.25, "formation_energy_eV_per_atom": -0.688, "structure_is_from": "our own calculations"}, {"formula": "Ti2V2Ru", "space_group": "I4/mmm", "share_of_atoms": 0.25, "formation_energy_eV_per_atom": -0.356, "structure_is_from": "Alexandria"}], "energy_above_that_mixture_meV_per_atom": -8}, "structure": {"cell": {"a": 3.079, "c": 15.508}, "sites": [["Ti", "1a", 0, 0, 0], ["Ti", "2g", 0, 0, 0.1972], ["Ti", "2g", 0, 0, 0.3937], ["V", "1d", 0.5, 0.5, 0.5], ["Ru", "2h", 0.5, 0.5, 0.0988], ["Ru", "2h", 0.5, 0.5, 0.2968]], "relaxed_in": "r²SCAN", "before_relaxation": {"source": "a calculated one from the Alexandria database", "space_group": "P4/mmm", "cell": {"a": 3.073, "c": 15.604}, "sites": [["Ti", "1a", 0, 0, 0], ["Ti", "2g", 0, 0, 0.1989], ["Ti", "2g", 0, 0, 0.3962], ["V", "1d", 0.5, 0.5, 0.5], ["Ru", "2h", 0.5, 0.5, 0.0989], ["Ru", "2h", 0.5, 0.5, 0.2969]]}}, "run_times": {"relaxation_and_ground_state": ["The learned potential PET-OMat, first guess at the structure, which DFT may not use (10 atoms): 7 s on 4 vCPUs (AMD EPYC).", "r²SCAN single point, 5 runs (10 atoms): from 9 s (256 k-points, light settings) to 49 s (576 k-points, spin-polarised) on 4 vCPUs (AMD EPYC), summing to 2.0 min.", "r²SCAN single point, 9 runs (spin-polarised): from 14 s (20 atoms, 128 k-points, light settings) to 85 s (40 atoms, 256 k-points) on 16 vCPUs (AMD EPYC), summing to 4.4 min.", "r²SCAN relaxation, 4 runs (spin-polarised): from 30 s (20 atoms, 144 k-points, 5 steps) to 98 s (40 atoms, 81 k-points, 6 steps) on 16 vCPUs (AMD EPYC), summing to 3.4 min.", "r²SCAN single point with band energies (20 atoms, 512 k-points, bands at 102 k-points, spin-polarised): 58 s on 16 vCPUs (AMD EPYC).", "Together these used 2.5 vCPU-hours."]}}